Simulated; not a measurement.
{"formula": "Ba4PdN", "space_group": "C2/m", "property": "orbital make-up of the electronic states", "method": {"name": "r²SCAN+rVV10, with Löwdin's projections of the states", "program": "our DFT code", "known_error": "In our tests on 61 crystals, our DFT code and VASP agreed within 0.05 eV on a centre and 1 point on a share nine times in ten, but another choice of orbitals often changes a share by 10 to 60% of itself, and typically moves a centre by 0.1 eV, or by 0.3 for an early metal's d and 0.7 for a metal's p."}, "notes": ["Our DFT code projects the states on free atoms' orbitals, made orthogonal by Löwdin's method, and our own script averages over energy, so counts and shares are approximate.", "A shell's centre is the mean energy of the middle 80% of its filled states, over all its element's atoms, and its marks are the means around their 10% and 90% points. Its count includes its share of the bonds, so a formally empty shell has one too.", "What a shell has below the lowest energy that is counted, as in the 2s bands of N, O and F, is left out, so its count can be short.", "Energies are from the Fermi level, and states are counted down to −12 eV, or −17 for Ba 5p. A shell may have gaps between its marks, so its centre is a mean and needn't be a level. Weight in a distant band can pull a mark far out, and the centre too.", "Densities of states are of both spins, and are converged to about 5%, except beside narrow peaks and in dips. Those at the Fermi level are averaged over about 0.1 eV, so beside a steep edge they take in its tail.", "The rest of the states lies in shells that aren't named, such as most elements' outer s, or in no orbital, as between the atoms. Most metals' empty p shells aren't projected on, so their neighbours' counts and shares take in part of that weight.", "The empty d shell of Ba is projected on for the shares, and not for the counts.", "The d shell of Ba is wide enough to take in part of the neighbours' states, so its weight at the Fermi level can be too high.", "These states are calculated without spin–orbit coupling, which would split Ba 5p."], "values": {"filled_shells": {"Ba 5p": {"electrons_per_atom": 6.0, "centre_eV": -14.13, "lower_mark_eV": -14.8, "upper_mark_eV": -13.6}, "Pd 4d": {"electrons_per_atom": 9.7, "centre_eV": -3.24, "lower_mark_eV": -3.4, "upper_mark_eV": -3.0}, "N 2p": {"electrons_per_atom": 4.7, "centre_eV": -2.0, "lower_mark_eV": -2.3, "upper_mark_eV": -1.5}}, "states_at_the_fermi_level_per_eV_per_atom": 0.46, "mean_states_per_eV_per_atom_in_ranges_from_the_fermi_level": {"−1.5 to 0 eV": 0.34, "−0.3 to 0 eV": 0.4, "0 to 0.3 eV": 0.49, "0 to 1.5 eV": 1.08}, "shares_at_the_fermi_level_percent": {"Ba 5d": 66, "N 2p": 6, "Pd 4d": 1, "the rest": 27}, "states_at_the_fermi_level_per_eV_per_atom_of_its_element": {"Ba 5d": 0.45, "Pd 4d": 0.028, "N 2p": 0.15}}, "structure": {"cell": {"a": 14.93, "b": 4.231, "c": 7.588, "beta": 98.97}, "sites": [["Ba", "4i", 0.1008, 0, 0.3779], ["Ba", "4i", 0.3887, 0, 0.1832], ["Pd", "2a", 0, 0, 0], ["N", "2d", 0, 0.5, 0.5]], "relaxed_in": "r²SCAN+rVV10", "starting_structure": "a calculated one from the Alexandria database"}, "ground_state": {"method": "r²SCAN+rVV10", "program": "our DFT code", "energy_above_hull_meV_per_atom": null, "magnetic_order": "antiferromagnetic"}, "notes_on_the_results": {"notes": ["Within 1.5 eV of the Fermi level the density of states, per eV and atom and averaged over about 0.1 eV, is highest (1.39) at +1.15 eV. Within 1.5 eV of the Fermi level it is lowest (0.037) at −1.40 eV.", "The remaining notes are on the crystal's structure and ground state.", "The spin density's absolute value adds up to 1.03 μB per formula unit, and the moments within atomic spheres, without their signs, to 0.05. Before it's relaxed, this state lies 5.5 meV per atom below the one without spin, and 5.5 on a finer k-mesh. Another pattern of the spins is too close in energy to rank, so the pattern is in doubt, and with it the bands near the Fermi level. DFT often gives a metal weak moments that the real one lacks, so this one's may not be real.", "The energy above the hull has no value, since the competing phases weren't searched for spins that no one atom holds, which could lower them too. The crystal's state without spin lies at least 58 meV per atom above the hull, by our list of measured and predicted phases in the same method, and perhaps much more."]}, "run_times": {"this_property": ["Our DFT code, r²SCAN+rVV10 single point with density of states, 4 runs (6 atoms, 405 k-points, 2,304-point k-mesh for the density of states, spin-polarised): 4.8 to 7.0 min each on 16 vCPUs (Intel Xeon), summing to 21 min.", "Of these, the runs added for the analysis of the shells (methods run: r²SCAN+rVV10) used 2.6 vCPU-hours.", "Of these, the runs added for the analysis of the Fermi level (methods run: r²SCAN+rVV10) used 3.1 vCPU-hours.", "A calculation may also rest on runs that weren't added for it."]}}